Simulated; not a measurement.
{"title": "H₂O(g) → OH* + H*, at two bonded surface atoms (bare In and bare P) on InP(111)A-2×2", "sort": "dissociative adsorption", "process": "epitaxy on InP from the vapour, or its doping, pretreatment or contamination", "equation": "H₂O(g) → OH* + H*", "surface": "InP(111)A-2×2: one In vacancy in each 2×2 unit. It is clean. The site is two bonded surface atoms (In and P), which are bare. In the equation, * marks a group on the surface.", "molecules": ["water"], "series": [{"series": "dissociative adsorption, as the face changes (reaction: H₂O(g) → OH* + H*; crystal: InP; cover of the other sites: none)", "what_changes": "the face", "here": "(111)A-2×2, at two bonded surface atoms (bare In and bare P)"}, {"series": "dissociative adsorption, as the reaction changes (crystal: InP; face: (111)A-2×2; cover of the other sites: none; at two bonded surface atoms (bare In and bare P))", "what_changes": "the reaction", "here": "H₂O(g) → OH* + H*"}, {"series": "dissociative adsorption, as the crystal changes (reaction: H₂O(g) → OH* + H*; face: (111)A-2×2; cover of the other sites: none; site: two bonded surface atoms)", "what_changes": "the crystal", "here": "InP, at two bonded surface atoms (bare In and bare P)"}], "method": {"slab": "The slab has 8 atomic layers, and was built at the bulk's r²SCAN+rVV10 lattice constants. Its lowest two layers are held, as is the underside's ending of H on three dangling bonds in four. The top's reconstruction and cover were chosen, and weren't tested against others. For this record DFT relaxed all but the 33 held atoms of the slab's 102 (In₄₅P₄₈H₉), in a periodic cell of 14.42 by 14.42 Å at 60° (1.80 nm²) that is 27.5 Å high.", "dft": "Plane-wave PAW DFT in our DFT code, with a cutoff of 540 eV (around which the plane waves fade out), a 2×2 mesh of k-points shifted from Γ by 0.5 and 0.5 of a step, Gaussian smearing of 0.02 eV and a dipole correction. Each gas is one molecule in a box, at the same cutoff. Structures were converged on r²SCAN+rVV10's own forces, to 0.03 eV/Å unless a doubt says otherwise, by our optimiser, in which a learned potential only chooses the next point. Each energy is then a single point with a search for lower electronic states, magnetic ones included. The values in HSE06-D3(BJ), rev-vdW-DF2, RPBE and ωB97M-V are such single points on r²SCAN+rVV10's structures, and not those methods' own minima or saddles. RPBE has no dispersion term, so can put a state that dispersion binds, as it does a large adsorbed molecule, far too high. The values on a finer k-mesh are single points on the same structures. VASP 6.6.1 repeated r²SCAN+rVV10's single points, with its own PAW datasets and a cutoff of 600 eV.", "search": "Paths were searched with the potential PET-MAD (PET-MAD-S 1.6, learned from r²SCAN without spin), with D3(BJ) added. From 2 choices of reacting atoms it relaxed 98 poses with the bonds half made, tried to climb from 16 of them to saddles, and drove the bonds from 10 other starts, and found 9 paths, repeats included. The choices were of these sorts: OH goes to the In atom and H to the P atom; OH goes to the P atom and H to the In atom. 2 of the lowest paths were then tried in DFT. The record gives one that runs downhill from the gas if there is one, and otherwise the lowest, preferring those without side reactions. Each saddle has a negative curvature in DFT, and was followed down on both sides. A lower path, or another reaction altogether, may exist. Any barrier between the gas and the path's start wasn't searched for in DFT.", "zero_point_terms": "They are harmonic, from the vibrations of 9 atoms at and around the reacting bonds, with all the others held. Each is for r²SCAN+rVV10's own states, and needn't suit a method whose value is between others.", "warnings": "The optimiser's points go through the program's interface for dynamics, which can warn of a trajectory's energy whenever the search jumps to an unrelated structure. A real change of electronic state at a given structure shows against its single point, and is then listed as a doubt."}, "known_errors": ["This sort of step missed our check against measurements. Against 3 measured activation energies of hydrides' and HCl's sticking on Si(001) and Ge(001), with zero-point terms added and the lowest of our mechanisms for each, r²SCAN+rVV10 was off by 0.33 eV on average (98% of their mean size), and too low in each. On the same structures the error was 0.26 eV (77%) in HSE06-D3(BJ), 0.21 eV (62%) in rev-vdW-DF2, 0.19 eV (57%) in RPBE. An apparent activation energy of sticking is only a rough measure of the saddle's energy from the gas.", "In 94 random steps of this kind, a second search with two to four times the tries found a path more than 0.1 eV lower, or one with no barrier, in 6, where barriers averaged 1.0 eV. Six slower ones hadn't ended, and neither search can find a mechanism that wasn't among its routes.", "On our structures, mostly of non-metals, VASP's single points repeated 133 of r²SCAN+rVV10's barriers to 0.008 eV on average (1% of their mean size), and 159 reaction energies to 0.012 eV (1%). A finer k-mesh moved such values by under 0.01 eV on average (under 1%), and by 0.17 eV at most.", "Energies are electronic ones, extrapolated to no smearing, with no zero-point, thermal or entropy terms and no spin–orbit coupling. They hold for this slab and coverage, and the slab's size wasn't varied for this case."], "reacting_bonds": {"site_and_mechanism": "OH goes to the In atom and H to the P atom", "bonds_to_form": ["O103–In4", "H104–P13"], "bonds_to_break": ["O103–H104"]}, "outcome": "One saddle was found on the path.", "values": [{"quantity": "barrier", "definition": "The energy of the saddle less that of the path's start.", "eV": {"r²SCAN+rVV10": 1.1, "HSE06-D3(BJ)": 1.21, "rev-vdW-DF2": 1.06, "RPBE": 1.09, "ωB97M-V": 1.3, "r²SCAN+rVV10 on a finer k-mesh": 1.1, "r²SCAN+rVV10 in VASP": 1.1}, "agreement": "The slab's 4 methods with dispersion span 0.24 eV, or 22% of r²SCAN+rVV10's value.", "zero_point_term_to_add_eV": {"r²SCAN+rVV10": -0.16}}, {"quantity": "saddle's energy from the gas", "definition": "The energy of the saddle less that of the reactants apart. It's negative where the saddle lies below the gas's level.", "eV": {"r²SCAN+rVV10": 0.54, "HSE06-D3(BJ)": 0.72, "rev-vdW-DF2": 0.63, "RPBE": 0.93, "ωB97M-V": 0.77, "r²SCAN+rVV10 on a finer k-mesh": 0.54, "r²SCAN+rVV10 in VASP": 0.54}, "agreement": "The slab's 4 methods with dispersion agree on the sign, and span 0.23 eV, or 43% of r²SCAN+rVV10's value. RPBE, without dispersion, has the same sign as r²SCAN+rVV10.", "zero_point_term_to_add_eV": {"r²SCAN+rVV10": -0.08}}, {"quantity": "reverse barrier", "definition": "The energy of the saddle less that of the path's end.", "eV": {"r²SCAN+rVV10": 0.87, "HSE06-D3(BJ)": 0.96, "rev-vdW-DF2": 0.79, "RPBE": 0.91, "ωB97M-V": 1.07, "r²SCAN+rVV10 on a finer k-mesh": 0.87, "r²SCAN+rVV10 in VASP": 0.87}, "agreement": "The slab's 4 methods with dispersion span 0.28 eV, or 32% of r²SCAN+rVV10's value.", "zero_point_term_to_add_eV": {"r²SCAN+rVV10": -0.06}}, {"quantity": "adsorption energy", "definition": "The energy of the path's start less that of the reactants apart. It's negative where the gas binds, before it reacts. Only places near the reacting sites were searched.", "eV": {"r²SCAN+rVV10": -0.56, "HSE06-D3(BJ)": -0.49, "rev-vdW-DF2": -0.42, "RPBE": -0.16, "ωB97M-V": -0.53, "r²SCAN+rVV10 on a finer k-mesh": -0.56, "r²SCAN+rVV10 in VASP": -0.56}, "agreement": "The slab's 4 methods with dispersion agree on the sign, and span 0.14 eV, or 25% of r²SCAN+rVV10's value. RPBE, without dispersion, has the same sign as r²SCAN+rVV10.", "zero_point_term_to_add_eV": {"r²SCAN+rVV10": 0.08}}, {"quantity": "reaction energy", "definition": "The energy of the path's end less that of the reactants apart. It's negative where the step releases energy. The product is the minimum in which this path ends, and may not be the lowest.", "eV": {"r²SCAN+rVV10": -0.33, "HSE06-D3(BJ)": -0.25, "rev-vdW-DF2": -0.16, "RPBE": 0.03, "ωB97M-V": -0.3, "r²SCAN+rVV10 on a finer k-mesh": -0.33, "r²SCAN+rVV10 in VASP": -0.34}, "agreement": "The slab's 4 methods with dispersion agree on the sign, and span 0.17 eV, or 52% of r²SCAN+rVV10's value.", "zero_point_term_to_add_eV": {"r²SCAN+rVV10": -0.02}}], "rate_constants": {"about": "log₁₀ of rates in s⁻¹ over one saddle at one site, by harmonic transition-state theory. Each takes its method's energies, and r²SCAN+rVV10's quantum vibrations of the atoms that the zero-point terms cover, with those under 50 cm⁻¹ raised to that. The spread is that of the methods with dispersion. It isn't the whole error, since tunnelling, other paths, anharmonic motion and the other atoms' entropy are left out. None is given where a barrier is too low for the theory, or from a molecule that the method binds by under 3kT. They haven't been checked against measurements, and aren't rates of growth or etching.", "tables": [{"of": "From the gas over the saddle. It's for a free site and an ideal gas at 1 Torr, and holds while adsorbed molecules mostly desorb again. None is given where they would mostly fill the site.", "rates": [{"celsius": 400, "log10_per_second": {"r²SCAN+rVV10": -0.8, "HSE06-D3(BJ)": -2.1, "rev-vdW-DF2": -1.5, "RPBE": -3.7, "ωB97M-V": -2.5}, "spread_in_decades": 1.7}, {"celsius": 550, "log10_per_second": {"r²SCAN+rVV10": -0.1, "HSE06-D3(BJ)": -1.2, "rev-vdW-DF2": -0.7, "RPBE": -2.5, "ωB97M-V": -1.5}, "spread_in_decades": 1.4}, {"celsius": 700, "log10_per_second": {"r²SCAN+rVV10": 0.4, "HSE06-D3(BJ)": -0.5, "rev-vdW-DF2": -0.1, "RPBE": -1.6, "ωB97M-V": -0.8}, "spread_in_decades": 1.2}]}, {"of": "From the path's start over the saddle. The molecule can desorb instead, so this doesn't rank gases by how readily they react.", "rates": [{"celsius": 400, "log10_per_second": {"r²SCAN+rVV10": 5.0, "HSE06-D3(BJ)": 4.2, "rev-vdW-DF2": 5.3, "RPBE": null, "ωB97M-V": 3.5}, "spread_in_decades": 1.8}, {"celsius": 550, "log10_per_second": {"r²SCAN+rVV10": 6.3, "HSE06-D3(BJ)": 5.7, "rev-vdW-DF2": 6.6, "RPBE": null, "ωB97M-V": 5.1}, "spread_in_decades": 1.5}, {"celsius": 700, "log10_per_second": {"r²SCAN+rVV10": 7.2, "HSE06-D3(BJ)": 6.7, "rev-vdW-DF2": 7.5, "RPBE": null, "ωB97M-V": 6.2}, "spread_in_decades": 1.3}]}, {"of": "Backwards from the path's end over the saddle.", "rates": [{"celsius": 400, "log10_per_second": {"r²SCAN+rVV10": 6.2, "HSE06-D3(BJ)": 5.6, "rev-vdW-DF2": 6.8, "RPBE": 6.0, "ωB97M-V": 4.7}, "spread_in_decades": 2.1}, {"celsius": 550, "log10_per_second": {"r²SCAN+rVV10": 7.4, "HSE06-D3(BJ)": 6.8, "rev-vdW-DF2": 7.8, "RPBE": 7.2, "ωB97M-V": 6.1}, "spread_in_decades": 1.7}, {"celsius": 700, "log10_per_second": {"r²SCAN+rVV10": 8.1, "HSE06-D3(BJ)": 7.7, "rev-vdW-DF2": 8.5, "RPBE": 8.0, "ωB97M-V": 7.1}, "spread_in_decades": 1.4}]}]}, "states": {"about": "All of these are r²SCAN+rVV10's, unless a key names another method. An atom's number is its place in the cell, and a bonded neighbour is any atom within about 1.3 times the sum of the covalent radii, which at a saddle can be a mere contact. Energies count from the surface before the step, with any arriving gas far away. An imaginary wavenumber is from DFT's curvature along a direction that the optimiser's model gave, so its size is a lower limit. Stiff vibrations are the harmonic ones above 1300 cm⁻¹, of the atoms around the reacting bonds alone. A slab's gap and edges are those of the whole thin slab at its k-points, surface states and underside included, so they aren't the material's own. Those points omit Γ, so they can overstate even the slab's gap, and serve only to compare states. Where a molecule has no bound empty level, its LUMO is a state of its box. The dipole is the whole cell's, and is positive where its positive end is on top.", "in_order": [{"state": "the surface before the step", "is": "a minimum", "bonded_neighbours_Å": {"In4": "P13 2.50, P17 2.50, P14 2.59", "P13": "In4 2.50, In3 2.50, In25 2.60"}, "bader_charges_e": {"In4": 0.82, "P13": -0.75}, "gap_eV": {"r²SCAN+rVV10": 1.49, "HSE06-D3(BJ)": 1.88}, "band_edges_from_the_vacuum_eV": {"r²SCAN+rVV10": {"highest_filled": -4.51, "lowest_empty": -3.01}, "HSE06-D3(BJ)": {"highest_filled": -4.69, "lowest_empty": -2.81}}, "dipole_e_Å": 0.15}, {"state": "the arriving gas", "is": "a molecule of H₂O", "lengths_Å": {"O103–H104": 0.96}, "stiff_vibrations_per_cm": [1642, 3812, 3915], "bonded_neighbours_Å": {"O103": "H104 0.96, H105 0.96", "H104": "O103 0.96"}, "bader_charges_e": {"O103": -1.14, "H104": 0.57}, "homo_lumo_gap_eV": {"r²SCAN+rVV10": 7.22, "HSE06-D3(BJ)": 7.97}}, {"state": "the path's start", "is": "a minimum", "energy_eV": -0.56, "lengths_Å": {"O103–In4": 2.44, "H104–P13": 2.89, "O103–H104": 0.97}, "stiff_vibrations_per_cm": [1622, 3694, 3808], "bonded_neighbours_Å": {"In4": "O103 2.44, P17 2.51, P13 2.52, P14 2.61", "P13": "In3 2.49, In4 2.52, In25 2.58", "O103": "H105 0.97, H104 0.97, In4 2.44", "H104": "O103 0.97"}, "bader_charges_e": {"In4": 0.95, "P13": -0.82, "O103": -1.17, "H104": 0.6, "sum over the atoms from the gas": 0.02}, "gap_eV": {"r²SCAN+rVV10": 1.5, "HSE06-D3(BJ)": 1.89}, "dipole_e_Å": 0.37}, {"state": "the saddle", "is": "a saddle", "energy_eV": 0.54, "lengths_Å": {"O103–In4": 2.14, "H104–P13": 1.54, "O103–H104": 1.56}, "angles_deg": {"H104–O103–In4": 80, "O103–H104–P13": 134}, "imaginary_wavenumber_per_cm": 800, "stiff_vibrations_per_cm": [1508, 3799], "bonded_neighbours_Å": {"In4": "O103 2.14, P17 2.51, P13 2.57, P14 2.61", "P13": "H104 1.54, In3 2.49, In25 2.56, In4 2.57", "O103": "H105 0.96, In4 2.14", "H104": "P13 1.54"}, "bader_charges_e": {"In4": 1.1, "P13": -0.69, "O103": -1.17, "H104": 0.14, "sum over the atoms from the gas": -0.48}, "gap_eV": {"r²SCAN+rVV10": 1.52, "HSE06-D3(BJ)": 1.92}, "dipole_e_Å": 0.0}, {"state": "the path's end", "is": "a minimum", "energy_eV": -0.33, "lengths_Å": {"O103–In4": 2.03, "H104–P13": 1.42, "O103–H104": 3.83}, "stiff_vibrations_per_cm": [2372, 3834], "bonded_neighbours_Å": {"In4": "O103 2.03, P17 2.53, P13 2.59, P14 2.60", "P13": "H104 1.42, In3 2.51, In25 2.57, In4 2.59", "O103": "H105 0.96, In4 2.03", "H104": "P13 1.42"}, "bader_charges_e": {"In4": 1.21, "P13": -0.16, "O103": -1.21, "H104": -0.45, "sum over the atoms from the gas": -1.11}, "gap_eV": {"r²SCAN+rVV10": 1.51, "HSE06-D3(BJ)": 1.9}, "dipole_e_Å": -0.14}]}, "structures": {"about": "Positions in Å of the reacting groups and the atoms that hold them, with the vacuum along +z. The slab is periodic in its plane, so two bonded atoms may be printed a cell apart. The minima and saddles are r²SCAN+rVV10's.", "the path's start": "In3 13.14 2.24 17.78; In4 9.80 4.17 17.90; P13 10.68 1.82 17.69; P14 7.20 4.16 17.61; P17 10.67 6.51 17.73; In25 10.80 2.04 15.12; O103 9.50 3.67 20.28; H104 9.62 2.71 20.22; H105 8.56 3.80 20.48", "the saddle": "In3 13.29 2.26 17.83; In4 9.77 4.25 18.11; P13 10.83 1.99 17.53; P14 7.21 4.19 17.60; P17 10.69 6.57 17.78; In25 10.74 2.01 14.97; O103 9.77 3.12 19.92; H104 10.14 1.99 18.91; H105 8.92 3.04 20.38", "the path's end": "In3 13.34 2.19 17.84; In4 9.65 4.34 18.41; P13 10.85 2.20 17.56; P14 7.18 4.17 17.61; P17 10.67 6.55 17.73; In25 10.79 2.06 14.99; O103 9.72 3.95 20.40; H104 10.35 0.97 18.06; H105 9.47 4.71 20.93"}, "run_times": ["relaxations with the learned potential PET-MAD and D3(BJ) (102 atoms): 43 s on 8 vCPUs (AMD EPYC).", "search for the step's paths with the learned potential PET-MAD and D3(BJ) (105 atoms): 1,812 s on 16 vCPUs (AMD EPYC).", "r²SCAN+rVV10 relaxation in our DFT code, with the learned potential PET-MAD choosing the steps, 4 runs (102 to 105 atoms): 95 to 239 s each on 16 vCPUs (AMD EPYC, Intel Xeon).", "r²SCAN+rVV10 single point in our DFT code, with a search for lower electronic states, 7 runs (102 to 105 atoms): 174 to 928 s each on 16 vCPUs (AMD EPYC, Intel Xeon).", "r²SCAN+rVV10 relaxation of a molecule in our DFT code, with the learned potential PET-MAD choosing the steps (3 atoms): 17 s on 8 vCPUs (AMD EPYC).", "r²SCAN+rVV10 single point of a molecule in our DFT code, with a search for lower electronic states, 2 runs (3 atoms): 13 to 17 s each on 8 vCPUs (AMD EPYC).", "r²SCAN+rVV10 search for saddles and their ends in our DFT code, with the learned potential PET-MAD choosing the steps (105 atoms): 2,826 s on 16 vCPUs (Intel Xeon).", "rev-vdW-DF2 single point of a molecule in our DFT code, with a search for lower electronic states (3 atoms): 9 s on 8 vCPUs (AMD EPYC).", "RPBE single point of a molecule in our DFT code, with a search for lower electronic states (3 atoms): 5 s on 8 vCPUs (AMD EPYC).", "HSE06-D3(BJ) single point of a molecule in our DFT code, with a search for lower electronic states (3 atoms): 10 s on 8 vCPUs (AMD EPYC).", "ωB97M-V single point of a molecule in our DFT code, with a search for lower electronic states (3 atoms): 30 s on 8 vCPUs (AMD EPYC).", "rev-vdW-DF2 single point in our DFT code, with a search for lower electronic states (102 atoms): 173 s on 16 vCPUs (Intel Xeon 6975P-C).", "RPBE single point in our DFT code, with a search for lower electronic states (102 atoms): 322 s on 16 vCPUs (Intel Xeon).", "HSE06-D3(BJ) single point in our DFT code, with a search for lower electronic states (102 atoms): 29 s on one H100.", "ωB97M-V single point in our DFT code, with a search for lower electronic states (102 atoms): 106 s on one H100.", "r²SCAN+rVV10 single point in our DFT code, with a search for lower electronic states (102 atoms): 472 s on 32 vCPUs (Intel Xeon).", "rev-vdW-DF2 single points on 3 structures in our DFT code, with a search for lower electronic states (105 atoms): 837 s on 16 vCPUs (Intel Xeon).", "RPBE single points on 3 structures in our DFT code, with a search for lower electronic states (105 atoms): 460 s on 16 vCPUs (Intel Xeon 6975P-C).", "HSE06-D3(BJ) single points on 3 structures in our DFT code, with a search for lower electronic states (105 atoms): 91 s on one H100.", "ωB97M-V single points on 3 structures in our DFT code, with a search for lower electronic states (105 atoms): 339 s on one H100.", "r²SCAN+rVV10 single points on 3 structures in our DFT code, with a search for lower electronic states (105 atoms): 971 s on 32 vCPUs (AMD EPYC).", "r²SCAN+rVV10 force constants by finite differences in our DFT code, 4 runs (102 to 105 atoms): 922 to 2,272 s each on 16 vCPUs (AMD EPYC, Intel Xeon, Intel Xeon 6975P-C).", "r²SCAN+rVV10 force constants by finite differences in our DFT code (3 atoms): 33 s on 8 vCPUs (AMD EPYC)."]}